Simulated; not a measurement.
{"formula": "BiAl2Se4", "space_group": "P4/nnc", "property": "electronic permittivity and Born charges", "method": {"name": "HSE06 perturbation theory, with the ions held, on the structure from r²SCAN+rVV10", "program": "dft", "known_error": "In our tests of HSE06 on 19 crystals without moments, the electronic permittivity was typically 2% from the measured one, and at worst 35% too low."}, "notes": ["Those differ slightly, which adds to the error of any difference between the runs, and can by itself fail a check.", "The indices and the reflectance, at normal incidence, hold well below the gap and above the vibrations, and the polarisability is by Clausius and Mossotti's relation. A single permittivity is a mean over directions, and the single index and the reflectance follow from the mean electronic permittivity. The principal indices are listed lowest first, and the birefringence is their spread.", "Tensors have x along a and y in the plane of a and b, and a Born tensor is that of the atom at its site's listed position, with a row for each direction of the field. An element's sites are numbered in the structure's order.", "The structure's stability wasn't tested in HSE06.", "The values leave out spin–orbit coupling.", "The remaining notes are on the crystal's structure and ground state.", "Without spin–orbit coupling, the gap in r²SCAN+rVV10 of a compound of Pb, Bi or Po can be far wider than the real one, as it is in PbTe and Bi₂Te₃.", "With spin–orbit coupling a gap in r²SCAN+rVV10 is usually too narrow, so it needn't be nearer the real one than the gap without."], "caution": "Some of these results are doubtful; see the notes after them.", "structure": {"origin_choice": 2, "cell": {"a": 7.793, "c": 12.445}, "sites": [["Bi", "4e", 0.25, 0.25, 0.1235], ["Al", "4c", 0.25, 0.75, 0.75], ["Al", "4d", 0.25, 0.75, 0], ["Se", "16k", 0.0785, 0.5893, 0.1253]], "relaxed_in": "r²SCAN+rVV10", "starting_structure": "a calculated one from the Materials Project"}, "values": {"electronic_permittivity": 6.93, "refractive_index": 2.63, "principal_refractive_indices": [2.52, 2.688, 2.688], "birefringence": 0.167, "reflectance_below_the_gap": 0.202, "electronic_polarisability_Å3_per_formula_unit": 30.0, "electronic_permittivity_tensor": [[7.22, 0, 0], [0, 7.22, 0], [0, 0, 6.35]], "born_charges_e": [{"site": "Bi", "mean": 3.46, "tensor": [[4.79, 0.92, 0], [-0.92, 4.79, 0], [0, 0, 0.79]]}, {"site": "Al1", "mean": 2.44, "tensor": [[3.25, 0, 0], [0, 1.07, 0], [0, 0, 2.99]]}, {"site": "Al2", "mean": 2.6, "tensor": [[2.18, -1.18, 0], [1.18, 2.18, 0], [0, 0, 3.43]]}, {"site": "Se", "mean": -2.12, "tensor": [[-1.1, 0.12, -0.04], [-0.37, -3.47, 0.05], [-0.04, 0.17, -1.8]]}]}, "ground_state": {"method": "r²SCAN+rVV10", "program": "dft", "energy_above_hull_meV_per_atom": 0, "magnetic_order": "none"}, "notes_on_the_results": {"notes": ["The field's k-mesh was a little too coarse. So HSE06's response is corrected by two thirds of the change that r²SCAN shows from that mesh to a converged one, since HSE06's electronic permittivity changed by about that share in our tests. Uncorrected, the mean electronic permittivity is 6.75.", "The remaining notes are on the crystal's structure and ground state.", "The ground state's band edges weren't searched for again with spin–orbit coupling, so its gap with that may be too wide."]}, "run_times": {"this_property": ["HSE06 single point (28 atoms, 8 k-points): 39 s on 16 vCPUs (AMD EPYC).", "HSE06 DFPT permittivity and Born charges with their ground state (28 atoms, 8 k-points): 16 min on 32 vCPUs (AMD EPYC).", "r²SCAN DFPT permittivity and Born charges with their ground state (28 atoms, 8 k-points): 2.8 min on 16 vCPUs (AMD EPYC).", "r²SCAN DFPT permittivity and Born charges with their ground state (28 atoms, 36 k-points, further k-points of its own for the field's response): 85 s on 4 vCPUs (AMD EPYC 9R45).", "Together these used 9.5 vCPU-hours."]}}